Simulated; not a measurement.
{"formula": "Fe5O7", "space_group": "Cm", "property": "magnetic ground state among collinear orders", "method": {"name": "r²SCAN+U (U = 2.5 eV on Fe)", "program": "dft", "known_error": "On oxides and halides with a U in our tests, it told rightly whether a magnet has a net moment or is an antiferromagnet in 158 of 184, missed measured ordered moments by 0.3 μB on average, and gave an order to 10 of 11 that really have none. Its competing phases and elements may have used one too. Put on one zero, their energies agreed within 0.13 meV per atom in nine of ten, but about one magnetic run in fifty ended in another state."}, "notes": ["The moments are spins alone, and a site's is that within a sphere whose radius is about 0.4 of its atom's shortest bond.", "A label such as Fe2 counts that element's sites, in the structure's order.", "In our tests on oxides, the gap in r²SCAN with a U missed measured ones by 0.5 eV on average, and was about as often too wide as too narrow.", "With a U, an order of the d orbitals can distort a crystal far more than it really does."], "caution": "Some of these results are doubtful; see the notes after them.", "structure": {"cell": {"a": 9.618, "b": 2.882, "c": 8.766, "beta": 105.07}, "sites": [["Fe", "2a", 0, 0, 0], ["Fe", "2a", 0.1067, 0, 0.4027], ["Fe", "2a", 0.217, 0, 0.826], ["Fe", "2a", 0.4116, 0, 0.5965], ["Fe", "2a", 0.8072, 0, 0.222], ["O", "2a", 0.0619, 0, 0.6267], ["O", "2a", 0.1435, 0, 0.1956], ["O", "2a", 0.369, 0, 0.0423], ["O", "2a", 0.4572, 0, 0.3697], ["O", "2a", 0.6068, 0, 0.9084], ["O", "2a", 0.7631, 0, 0.4692], ["O", "2a", 0.844, 0, 0.7706]], "relaxed_in": "r²SCAN+U (U = 2.5 eV on Fe)", "starting_structure": "a calculated one from the Materials Project"}, "values": {"magnetic_order": "ferrimagnetic", "kind_of_order_is_decided_in_this_method": true, "net_moment_μB_per_formula_unit": 4.0, "magnetisation_T": 0.4, "site_moments_μB": {"Fe2": 3.88, "Fe3": 3.92, "Fe1": -3.84, "Fe4": -3.92, "Fe5": 3.5, "O2": 0.03, "O1": -0.05, "O3": -0.1, "O7": 0.05, "O4": 0.18, "O6": 0.05}, "list_of_orders": [{"order": "spins opposed in none of the Fe–Fe pairs at 2.89 Å, all at 2.90 Å, all at 2.97 Å, none at 3.08 Å, all at 4.10 Å, all at 4.14 Å and none at 4.24 Å", "energy_meV_per_magnetic_atom": -100}, {"order": "the ground state's order (spins opposed in none of the Fe–Fe pairs at 2.89 Å, all at 2.90 Å, half at 2.97 Å, all at 3.08 Å, all at 4.10 Å, half at 4.14 Å and all at 4.24 Å)", "energy_meV_per_magnetic_atom": -90}, {"order": "spins opposed in none of the Fe–Fe pairs at 2.89 Å, all at 2.90 Å, all at 2.97 Å, all at 3.08 Å, all at 4.10 Å, all at 4.14 Å and all at 4.24 Å", "energy_meV_per_magnetic_atom": -87}, {"order": "spins opposed in none of the Fe–Fe pairs at 2.89 Å, all at 2.90 Å, none at 2.97 Å, all at 3.08 Å, all at 4.10 Å, none at 4.14 Å and all at 4.24 Å", "energy_meV_per_magnetic_atom": -86}, {"order": "parallel spins", "energy_meV_per_magnetic_atom": 0}]}, "ground_state": {"method": "r²SCAN+U", "program": "dft", "energy_above_hull_meV_per_atom": 126}, "notes_on_the_results": {"notes": ["By their coarse meshes of k-points, the list's energies can be several meV off.", "In r²SCAN the crystal comes out antiferromagnetic instead.", "The crystal's relaxation began in space group C2/m with 12 atoms in the primitive cell, and didn't keep that symmetry.", "Spins are opposed in all of the Fe1–Fe3 pairs at 2.89 Å and in none of the Fe2–Fe5 pairs at 2.90 Å. The pairs that O bridges at over 140° are Fe–O–Fe at 4.09 Å (153 to 178°), half opposed; and Fe–O–Fe at 4.15 to 4.22 Å (148 to 165°), all opposed.", "This is the lowest state found from 31 collinear starts. The list's distances and energies, per Fe, are from rougher runs with fewer k-points, on the structure relaxed from parallel spins. With the two compared states relaxed and with the full k-points, this state lies 116 meV per Fe below parallel spins. The order that is lowest in the list ends 8.6 meV per Fe above this one. The list leaves out further states, from −82 up.", "The electrons with a U may settle in several states, and this is the lowest that a search found in this cell. The orbitals with a U have less symmetry than the starting structure, and the atoms were free to follow."]}}